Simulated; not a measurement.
{"formula": "Gd2Cu2O2TeS", "space_group": "P4mm", "property": "relaxed structure and formation energy", "method": {"name": "r²SCAN", "program": "dft", "known_error": "On compounds other than oxides and halides in our tests, it missed measured formation enthalpies by 0.06 eV per atom and volumes by 1.6% on average. Its competing phases and elements may have used any of our builds. Put on one zero, their energies agreed within 0.13 meV per atom in nine of ten, but about one magnetic run in fifty ended in another state."}, "notes": ["A learned potential took the relaxation's first steps, and DFT finished it. No distortion of lower symmetry was looked for, except any that an order of spins or orbitals brings, so the crystal may be unstable against one.", "The values with spin–orbit coupling rest on a further run, with no atom moved and the spins started along c. All the others leave it out.", "The hull is built from a list of measured and predicted phases of these elements, in the same method. Most of those were relaxed by a learned potential and then loosely by DFT, which in a few left the potential's cell as it was.", "In our tests the cohesive energies of 22 transition metals missed by 0.4 eV per atom on average, and a compound carries its elements' errors in proportion.", "A label such as Gd1 counts that element's sites, in the structure's order.", "Our list of phases has no other structure of this formula, so none was compared.", "The gap in r²SCAN is typically 20 to 30% too narrow, by our tests.", "With spin–orbit coupling a gap in r²SCAN is usually too narrow, so it needn't be nearer the real one than the gap without.", "r²SCAN can choose the wrong magnetic order, or give one to a crystal that really has none."], "caution": "Some of these results are doubtful; see the notes after them.", "values": {"formation_energy_eV_per_atom": -2.09, "energy_above_hull_meV_per_atom": 76, "cohesive_energy_eV_per_atom": 5.43, "band_gap_eV": 1.4, "gap_is_direct": true, "least_direct_gap_eV": 1.4, "density_g_per_cm3": 7.64, "volume_Å3_per_atom": 17.2, "magnetic_order": "ferrimagnetic", "kind_of_order_is_decided_in_this_method": false, "net_moment_μB_per_formula_unit": 0.0, "formation_energy_with_spin_orbit_eV_per_atom": -2.087, "band_gap_with_spin_orbit_eV": 1.25, "dimensions_of_bonding": 3, "is_polar": true, "nearest_neighbours_Å": {"Gd–O": 2.27, "Cu–S": 2.36, "Cu–Te": 2.69}, "neighbours": {"Gd1": "4 O at 2.28 Å and 4 S at 3.19 Å", "Gd2": "4 O at 2.27 Å and 4 Te at 3.37 Å [GdO₄Te₄ square antiprism]", "Cu": "2 S at 2.36 Å (113° apart), 2 Te at 2.69 Å and 4 Cu at 2.78 Å [CuS₂Te₂ tetrahedron, angles 94 to 113°]", "O": "4 Gd (2 at 2.27 and 2 at 2.28 Å)", "Te": "4 Cu at 2.69 Å and 4 Gd at 3.37 Å", "S": "4 Cu at 2.36 Å and 4 Gd at 3.19 Å"}, "shortest_distances_of_other_pairs_Å": {"Gd–Cu": 3.48, "Gd–Gd": 3.6}, "lowest_mixture_of_other_formulas": [{"formula": "Gd2O2S", "space_group": "P-3m1", "share_of_atoms": 0.625, "formation_energy_eV_per_atom": -3.422, "structure_is_from": "the Materials Project"}, {"formula": "Cu7Te4", "space_group": "P-3m1", "share_of_atoms": 0.344, "formation_energy_eV_per_atom": -0.081, "structure_is_from": "OQMD"}, {"formula": "Cu", "share_of_atoms": 0.031}], "energy_above_that_mixture_meV_per_atom": 76}, "structure": {"cell": {"a": 3.935, "c": 8.887}, "sites": [["Gd", "1a", 0, 0, 0], ["Gd", "1b", 0.5, 0.5, 0.257], ["Cu", "2c", 0.5, 0, 0.6767], ["O", "2c", 0.5, 0, 0.1288], ["Te", "1a", 0, 0, 0.4706], ["S", "1b", 0.5, 0.5, 0.8233]], "relaxed_in": "r²SCAN", "before_relaxation": {"source": "a calculated one from the Open Quantum Materials Database", "space_group": "P4mm", "cell": {"a": 3.934, "c": 8.791}, "sites": [["Gd", "1a", 0, 0, 0], ["Gd", "1b", 0.5, 0.5, 0.2583], ["Cu", "2c", 0.5, 0, 0.6743], ["O", "2c", 0.5, 0, 0.1294], ["Te", "1a", 0, 0, 0.4678], ["S", "1b", 0.5, 0.5, 0.8252]]}}, "notes_on_the_results": {"notes": ["Through its 4 O and 4 S, Gd1 shares faces with 4 Gd, edges with 4 Gd and 4 Cu, and corners with 4 Gd and 8 Cu. Through its 4 O and 4 Te, Gd2 shares faces with 4 Gd, edges with 4 Gd and 4 Cu, and corners with 4 Gd and 8 Cu. Through its 2 Te and 2 S, Cu shares edges with 4 Gd and 4 Cu, and corners with 8 Gd and 4 Cu (Cu–Te/S–Cu 94 to 113°).", "The formation energy is relative to ferromagnetic hcp Gd, fcc Cu, O₂ molecules, trigonal Te and orthorhombic S₈.", "The magnetic order is undecided, since the lowest states are too close to rank with confidence. Its opposed Gd moments are equal, as in an antiferromagnet, and it counts as ferrimagnetic only because no symmetry relates their sites.", "The band gap is direct, at Γ. Both edges of the gap belong to the spin of the positive moments."]}, "run_times": {"relaxation_and_ground_state": ["The learned potential PET-OMat, first guess at the structure, which DFT may not use (8 atoms): 10 s on 4 vCPUs (AMD EPYC).", "r²SCAN single point, 13 runs (spin-polarised): from 11 s (8 atoms, 75 k-points, light settings) to 48 s (32 atoms, 16 k-points, light settings) on 4 vCPUs (Intel Xeon), summing to 6.5 min.", "r²SCAN single point (16 atoms, 196 k-points, spin-polarised): 17 s on 16 vCPUs (Intel Xeon).", "r²SCAN relaxation (8 atoms, 64 k-points, spin-polarised, 6 steps): 30 s on 4 vCPUs (Intel Xeon).", "r²SCAN single point with band energies (8 atoms, 392 k-points, bands at 63 k-points, spin-polarised): 17 s on 16 vCPUs (Intel Xeon).", "r²SCAN single point with band energies, 2 runs (8 atoms, spin-polarised): 17 s (75 k-points, bands at 11 k-points) and 58 s (392 k-points, bands at 3 k-points) on 4 vCPUs (Intel Xeon).", "r²SCAN+SOC single point with band energies (8 atoms, 75 k-points, bands at 11 k-points): 45 s on 4 vCPUs (Intel Xeon).", "r²SCAN+SOC single point with band energies (8 atoms, 75 k-points, with a search for the band edges over many further k-points): 17 s on 16 vCPUs (Intel Xeon).", "Together these used 50 vCPU-minutes."]}}